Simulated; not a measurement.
{"formula": "NbZn13", "space_group": "C2/m", "property": "relaxed structure and formation energy", "method": {"name": "r²SCAN", "program": "dft", "known_error": "On alloys and other crystals with few anions or none in our tests, it missed measured formation enthalpies by 0.05 eV per atom and volumes by 1.5% on average. Its competing phases and elements may have used any of our builds. Put on one zero, their energies agreed within 0.13 meV per atom in nine of ten, but about one magnetic run in fifty ended in another state."}, "notes": ["The hull is built from a list of measured and predicted phases of these elements, in the same method. Most of those were relaxed by a learned potential and then loosely by DFT, which in a few left the potential's cell as it was.", "In our tests the cohesive energies of 22 transition metals missed by 0.4 eV per atom on average, and a compound carries its elements' errors in proportion.", "The states at the Fermi level are averaged over about 0.1 eV.", "A label such as Zn1 counts that element's sites, in the structure's order.", "The formation energy is relative to bcc Nb and hcp Zn.", "Our list of phases has no other structure of this formula, so none was compared."], "structure": {"cell": {"a": 10.43, "b": 7.867, "c": 5.368, "beta": 100.53}, "sites": [["Nb", "2a", 0, 0, 0], ["Zn", "2c", 0, 0, 0.5], ["Zn", "4i", 0.2377, 0, 0.8782], ["Zn", "4i", 0.3773, 0, 0.5279], ["Zn", "8j", 0.0744, 0.2918, 0.8066], ["Zn", "8j", 0.1746, 0.1943, 0.3038]], "relaxed_in": "r²SCAN", "before_relaxation": {"source": "a calculated one from the Open Quantum Materials Database", "space_group": "C2/m", "cell": {"a": 10.77, "b": 7.697, "c": 5.379, "beta": 100.28}, "sites": [["Nb", "2a", 0, 0, 0], ["Zn", "2c", 0, 0, 0.5], ["Zn", "4i", 0.2287, 0, 0.862], ["Zn", "4i", 0.3832, 0, 0.5471], ["Zn", "8j", 0.0775, 0.3039, 0.8225], ["Zn", "8j", 0.1758, 0.1851, 0.3108]]}}, "values": {"formation_energy_eV_per_atom": 0.004, "energy_above_hull_meV_per_atom": 69, "cohesive_energy_eV_per_atom": 1.82, "band_gap_eV": 0.0, "states_at_fermi_level_per_eV_per_atom": 0.16, "unenhanced_sommerfeld_coefficient_mJ_per_K2_per_mol_of_atoms": 0.37, "density_g_per_cm3": 7.23, "volume_Å3_per_atom": 15.46, "magnetic_order": "none", "dimensions_of_bonding": 3, "is_polar": false, "nearest_neighbours_Å": {"Zn–Zn": 2.54, "Nb–Zn": 2.68}, "neighbours": {"Nb": "12 Zn (4 at 2.68 and 8 at 2.69 Å) [icosahedron]", "Zn1": "2 Nb at 2.68 Å and 10 Zn (4 at 2.73, 4 at 2.85 and 2 at 2.90 Å) [icosahedron]", "Zn2": "10 Zn at 2.58 to 2.92 Å and 1 Nb at 2.68 Å", "Zn3": "10 Zn at 2.55 to 2.83 Å", "Zn4": "12 Zn at 2.55 to 3.37 Å and 1 Nb at 2.69 Å", "Zn5": "11 Zn at 2.54 to 3.16 Å and 1 Nb at 2.69 Å"}, "lowest_mixture_of_other_formulas": [{"formula": "NbZn16", "space_group": "Cmcm", "share_of_atoms": 0.934, "formation_energy_eV_per_atom": -0.055, "structure_is_from": "the Materials Project"}, {"formula": "NbZn3", "space_group": "Pm-3m", "share_of_atoms": 0.066, "formation_energy_eV_per_atom": -0.203, "structure_is_from": "the Materials Project"}], "energy_above_that_mixture_meV_per_atom": 69}, "notes_on_the_results": {"notes": ["DFT reaches this structure both by itself and after a learned potential has taken the relaxation's first steps. No distortion of lower symmetry was looked for, except any that an order of spins or orbitals brings, so the crystal may be unstable against one.", "No lower state came from starting with parallel or opposed spins."]}, "run_times": {"relaxation_and_ground_state": ["The learned potential PET-MAD, first guess at the structure, which DFT may not use (14 atoms): 13 s on 4 vCPUs (AMD EPYC).", "r²SCAN single point, 4 runs (14 atoms): from 17 s (192 k-points, light settings) to 22 s (50 k-points, spin-polarised) on 4 vCPUs (AMD EPYC), summing to 77 s.", "r²SCAN single point, 10 runs: from 7 s (14 atoms, 196 k-points, light settings) to 31 s (28 atoms, 126 k-points, spin-polarised, light settings) on 16 vCPUs (AMD EPYC), summing to 2.6 min.", "r²SCAN relaxation, 5 runs (14 atoms): from 10 s (192 k-points, 2 steps) to 29 s (448 k-points, 5 steps) on 16 vCPUs (AMD EPYC), summing to 98 s.", "r²SCAN single point with band energies (14 atoms, 216 k-points, bands at 297 k-points): 22 s on 16 vCPUs (AMD EPYC).", "Together these used 80 vCPU-minutes."]}}